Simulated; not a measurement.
{"formula": "Tl3Sc(AsO4)2", "space_group": "P-3m1", "property": "relaxed structure and formation energy", "method": {"name": "r²SCAN", "program": "our DFT code", "known_error": "On oxides and halides in our tests, it missed measured formation enthalpies by 0.07 eV per atom and volumes by 1% on average. Its competing phases and elements may have used any of our builds. Put on one zero, their energies agreed within 0.13 meV per atom in nine of ten, but about one magnetic run in fifty ended in another state."}, "notes": ["A learned potential took the relaxation's first steps, and DFT finished it. No distortion of lower symmetry was looked for, except any that an order of spins or orbitals brings, so the crystal may be unstable against one.", "The values with spin–orbit coupling rest on a further run, with no atom moved. All the others leave it out. In our tests on six compounds, our DFT code and VASP differed by 0.01 eV per atom on average in the coupling's effect on the formation energy.", "The hull is built from a list of measured and predicted phases of these elements, in the same method. Most of those were relaxed by a learned potential and then loosely by DFT, which in a few left the potential's cell as it was.", "In our tests the cohesive energies of 22 transition metals missed by 0.4 eV per atom on average, and a compound carries its elements' errors in proportion.", "Without spin–orbit coupling, which lowers free atoms of Tl, Pb, Bi and Po, the cohesive energy is too high.", "A label such as Tl1 counts that element's sites, in the structure's order.", "Our list of phases has no other structure of this formula, so none was compared.", "The gap in r²SCAN is typically 20 to 30% too narrow, by our tests.", "With spin–orbit coupling a gap in r²SCAN is usually too narrow, so it needn't be nearer the real one than the gap without."], "values": {"formation_energy_eV_per_atom": -1.709, "energy_above_hull_meV_per_atom": 28, "cohesive_energy_eV_per_atom": 4.48, "band_gap_eV": 3.67, "gap_is_direct": false, "least_direct_gap_eV": 3.7, "density_g_per_cm3": 6.84, "volume_Å3_per_atom": 16.23, "magnetic_order": "none", "formation_energy_with_spin_orbit_eV_per_atom": -1.669, "band_gap_with_spin_orbit_eV": 3.5, "least_direct_gap_with_spin_orbit_eV": 3.53, "dimensions_of_bonding": 3, "is_polar": false, "nearest_neighbours_Å": {"As–O": 1.66, "Sc–O": 2.1, "Tl–O": 2.55}, "neighbours": {"Tl1": "12 O (6 at 3.26 and 6 at 3.35 Å)", "Tl2": "7 O (1 at 2.55 and 6 at 2.97 Å)", "Sc": "6 O at 2.10 Å [ScO₆ octahedron]", "As": "4 O (1 at 1.66 and 3 at 1.70 Å) [AsO₄ tetrahedron]", "O1": "1 As at 1.66 Å and 4 Tl (1 at 2.55 and 3 at 3.35 Å)", "O2": "1 As at 1.70 Å, 1 Sc at 2.10 Å (As–O–Sc 164°) and 3 Tl (2 at 2.97 and 1 at 3.26 Å)"}, "shortest_distances_of_other_pairs_Å": {"Tl–As": 3.31, "Tl–Tl": 3.86, "Tl–Sc": 3.87}, "lowest_mixture_of_other_formulas": [{"formula": "Tl3AsO4", "space_group": "P6_3", "share_of_atoms": 0.571, "formation_energy_eV_per_atom": -1.187, "structure_is_from": "the Materials Project"}, {"formula": "ScAsO4", "space_group": "I4_1/amd", "share_of_atoms": 0.429, "formation_energy_eV_per_atom": -2.471, "structure_is_from": "the Materials Project"}], "energy_above_that_mixture_meV_per_atom": 28}, "structure": {"cell": {"a": 5.726, "c": 8.002}, "sites": [["Tl", "1a", 0, 0, 0], ["Tl", "2d", "1/3", "2/3", 0.2496], ["Sc", "1b", 0, 0, 0.5], ["As", "2d", "1/3", "2/3", 0.7228], ["O", "2d", "1/3", "2/3", 0.9307], ["O", "6i", 0.1718, 0.8282, 0.653]], "relaxed_in": "r²SCAN", "before_relaxation": {"source": "a calculated one from the Alexandria database", "space_group": "P-3m1", "cell": {"a": 5.802, "c": 8.149}, "sites": [["Tl", "1a", 0, 0, 0], ["Tl", "2d", "1/3", "2/3", 0.2473], ["Sc", "1b", 0, 0, 0.5], ["As", "2d", "1/3", "2/3", 0.7225], ["O", "2d", "1/3", "2/3", 0.9304], ["O", "6i", 0.1707, 0.8293, 0.6526]]}}, "notes_on_the_results": {"notes": ["Through its 12 O, Tl1 shares faces with 6 Tl and 2 Sc, and edges with 6 Tl and 6 As. Through its 7 O, Tl2 shares faces with 3 Tl, edges with 3 Sc and 3 As, and corners with 6 Tl and 1 As. Through its 6 O, Sc shares faces with 2 Tl, edges with 6 Tl, and corners with 6 As. Through its 4 O, As shares edges with 6 Tl, and corners with 1 Tl and 3 Sc.", "The formation energy is relative to hcp Tl, hcp Sc (ferromagnetic in r²SCAN, unlike the real metal; the moments lower that metal by about 40 meV per Sc atom), black As (not its usual form) and O₂ molecules.", "No moments survive from a start with parallel spins.", "The band gap is indirect, from a point near k = (0.38, 0.23, 0.5) to L. At their nearest, the two edges' k-points lie 0.25 Å⁻¹ apart. The least direct gap lies at L. Here k is in the reciprocal axes of the conventional cell."]}, "run_times": {"relaxation_and_ground_state": ["The learned potential PET-MAD, first guess at the structure, which DFT may not use (14 atoms): 14 s on 4 vCPUs (Intel Xeon).", "Our DFT code, r²SCAN single point, 2 runs (14 atoms): 8 s (36 k-points) and 14 s (48 k-points, spin-polarised) on 4 vCPUs (Intel Xeon).", "Our DFT code, r²SCAN relaxation (14 atoms, 48 k-points, 7 steps): 22 s on 4 vCPUs (Intel Xeon).", "Our DFT code, r²SCAN relaxation (14 atoms, 240 k-points, 2 steps): 6 s on 16 vCPUs (Intel Xeon).", "Our DFT code, r²SCAN single point with band energies, 4 runs (14 atoms, 48 k-points): from 8 s (bands at 21 k-points) to 23 s (bands at 65 k-points) on 4 vCPUs (Intel Xeon), summing to 66 s.", "Our DFT code, r²SCAN+SOC single point with band energies, 2 runs (14 atoms, 36 k-points): 3 s (bands at 10 k-points) and 5 s (with a search for the band edges over many further k-points) on 16 vCPUs (AMD EPYC).", "Together these used 12 vCPU-minutes."]}}